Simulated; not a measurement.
{"formula": "ScAuGa2", "space_group": "Cmcm", "property": "electric field gradients and quadrupole couplings", "method": {"name": "r²SCAN", "program": "dft", "known_error": "These runs use's own PAW data, which differ from the ground state's."}, "notes": ["The gradients are for atoms at rest. Vzz is the tensor's principal value of largest size. A coupling is the size of eQVzz/h, for the isotope's tabulated quadrupole moment Q (Stone, IAEA, INDC(NDS)-0833, 2021).", "Spin–orbit coupling is left out, which can move the gradients at and beside Au. In our tests it moved some heavy elements' by next to nothing, and Bi's in Bi₂Se₃ by over half."], "caution": "Some of these results are doubtful; see the notes after them.", "values": {"sites": {"Sc": {"Vzz_1e21_V_per_m2": 0.78, "asymmetry": 0.26, "isotope": "45Sc", "quadrupole_coupling_size_MHz": 4.16, "highest_NQR_line_MHz": 0.886}, "Au": {"Vzz_1e21_V_per_m2": 9.14, "asymmetry": 0.58, "Vzz_axis": "along c", "isotope": "197Au", "quadrupole_coupling_size_MHz": 121, "highest_NQR_line_MHz": 63.7}, "Ga": {"Vzz_1e21_V_per_m2": 2.12, "asymmetry": 0.4, "isotope": "69Ga", "quadrupole_coupling_size_MHz": 8.76, "highest_NQR_line_MHz": 4.5}}}, "structure": {"cell": {"a": 4.292, "b": 10.034, "c": 6.529}, "sites": [["Sc", "4c", 0, 0.0833, 0.25], ["Au", "4c", 0, 0.7943, 0.25], ["Ga", "8f", 0, 0.3798, 0.0483]], "relaxed_in": "r²SCAN", "starting_structure": "a calculated one from the Alexandria database"}, "ground_state": {"method": "r²SCAN", "program": "dft", "energy_above_hull_meV_per_atom": 4, "magnetic_order": "none"}, "notes_on_the_results": {"notes": ["By Löwdin's projections in the DFT code, Au's d orbitals hold 9.51 electrons, and dxy + dx²−y² − (dxz + dyz)/2 − dz² is 0.00, with z along the axis of Vzz. These counts move charge from anions to cations, so they compare only between sites with like neighbours, and to about 0.03 electron. A positive imbalance makes Vzz more positive, but uneven p orbitals, which aren't counted, often outweigh it.", "The gradient at Au is less sure than the known error says. Those of linear gold(I) were 11 to 38% too small, and those of square-planar gold(III) up to 1.9 mm/s off, most of all where the measured one is near zero.", "At Sc and Ga, a coarser mesh of k-points may change the gradient by up to a quarter, or by 0.04 × 10²¹ V/m² where it is small."]}, "run_times": {"this_property": ["r²SCAN single point with electric field gradients (8 atoms, 3,000 k-points): 2.2 min on 4 vCPUs (Intel Xeon).", "r²SCAN single point with electric field gradients on a coarser k-mesh as a check (8 atoms, 1,350 k-points): 41 s on 4 vCPUs (Intel Xeon).", "r²SCAN single point (8 atoms, 600 k-points): 19 s on 4 vCPUs (AMD EPYC).", "Together these used 13 vCPU-minutes."]}}